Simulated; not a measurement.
{"material": "Pb(111) on VB(101) (CrB structure)", "family": "metal films on borides", "design": {"metal": "Pb(111)", "substrate": "VB(101)"}, "interface": "Pb(111) on VB(101) (CrB structure)", "metal_structure": "fcc", "model": "A clean film on a clean face, at 0 K. It is strained to a common cell with at least six of its atoms to a layer, and never to a smaller one or a multiple of that, even where the two lattices match, so it usually meets the face at many different sites. The work of adhesion is the work to part them, or twice the metal's surface energy if that is less. The contact angle follows from it by the Young–Dupré equation.", "method": "r²SCAN+rVV10 with PAW at 450 eV, in the DFT code. The learned potential PET-MAD searched for the face's reconstruction and the film's placing, and DFT relaxed the lowest that it found, with the ceramic's lower half held and the film's outer layers rigid. There is no dipole correction. Each material's crystal and surface energy, and an insulator's band edges, were calculated once beforehand, and aren't among this design's timed runs.", "check_against_measurements": {"summary": "The work of adhesion was compared with published wetting, mostly read at second hand (Samsonov 1973, Passerone 2006 and 2007, and others). Nearly all is of liquid drops, whose works were divided by 0.78, the median ratio of the liquids' measured tensions to the calculated surface energies. On 18 pairs, changes were 1.21 J/m² off, against 1.36 for predicting none. All 18 were calculated to wet fully, though 13 were measured at over 90°, perhaps on oxidised faces. Each value is then twice the metal's surface energy, whatever the substrate. With one disputed pair, Cu on TiB₂, the method is no better than predicting no change. The height is unchecked. Those pairs are all on TiB₂, ZrB₂ and HfB₂, so the other borides are unchecked, as are films of Sb, Bi and compounds.", "properties": {"work of adhesion": {"bar": "missed, with an error in a change of 1.21 J/m² where at most 0.45 was allowed, and 55% of signs right where 80% were needed", "least_change_taken_as_resolved": "1.3 J/m²"}}}, "work_of_adhesion_J_per_m2": 0.93, "work_to_part_J_per_m2": 1.82, "work_to_part_before_sides_relax_J_per_m2": 2.25, "work_to_part_by_PET_MAD_J_per_m2": 1.56, "given_back_as_sides_relax_J_per_m2": {"film": 0.38, "ceramic": 0.05}, "contact_angle_degrees": 0, "metal_surface_energy_J_per_m2": 0.47, "ceramic_surface_energy_mean_of_both_faces_J_per_m2": 3.91, "first_layer_above_highest_ceramic_atom_angstrom": 2.06, "first_layer_to_nearest_ceramic_atom": {"Pb–V": {"least_angstrom": 2.79, "mean_angstrom": 2.93, "film_atoms": 10, "film_atoms_near_the_least": 10, "near_means_within_angstrom": 0.35}, "Pb–B": {"least_angstrom": 2.44, "mean_angstrom": 2.65, "film_atoms": 10, "film_atoms_near_the_least": 7, "near_means_within_angstrom": 0.35}}, "in_the_top_angstrom_of_a_cell_of_the_bare_face": "4 B and 2 V", "area_angstrom2": 101.4, "film_principal_strains": [0.0107, -0.056], "angle_as_laid_between_film_shortest_in_plane_bond_and_face_shortest_repeat_degrees": 13.3, "k_mesh": [3, 2, 1], "crystals": ["VB is indexed in Cmcm, with a = 3.025 Å, b = 7.993 Å, c = 2.954 Å, as DFT relaxed it. It started from the Crystallography Open Database's entry 2107291, which PET-MAD relaxed first."], "structure_relaxed_by_PET_MAD": {"cell_angstrom": [[4.228, 7.993, 0.0], [-8.457, 7.993, 0.0], [0.0, 0.0, 29.689]], "elements": ["V", "V", "V", "V", "V", "V", "B", "B", "B", "B", "B", "B", "V", "V", "V", "V", "V", "V", "B", "B", "B", "B", "B", "B", "V", "V", "V", "V", "V", "V", "B", "B", "B", "B", "B", "B", "V", "V", "V", "V", "V", "V", "B", "B", "B", "B", "B", "B", "V", "V", "V", "B", "B", "B", "V", "V", "V", "B", "B", "B", "V", "V", "V", "V", "V", "V", "B", "B", "B", "B", "B", "B", "V", "V", "V", "V", "V", "V", "B", "B", "B", "B", "B", "B", "V", "V", "V", "V", "V", "V", "B", "B", "B", "B", "B", "B", "Pb", "Pb", "Pb", "Pb", "Pb", "Pb", "Pb", "Pb", "Pb", "Pb", "Pb", "Pb", "Pb", "Pb", "Pb", "Pb", "Pb", "Pb", "Pb", "Pb", "Pb", "Pb", "Pb", "Pb", "Pb", "Pb", "Pb", "Pb", "Pb", "Pb", "Pb", "Pb", "Pb", "Pb", "Pb", "Pb", "Pb", "Pb", "Pb", "Pb"], "positions_angstrom": [[-3.676, 13.201, 5.536], [0.553, 5.207, 5.536], [-3.676, 5.207, 5.536], [-5.79, 6.782, 5.536], [2.667, 6.782, 5.536], [-1.561, 6.782, 5.536], [-7.862, 7.44, 5.5], [0.595, 7.44, 5.5], [-3.634, 7.44, 5.5], [-1.52, 12.542, 5.5], [-5.748, 12.542, 5.5], [-1.52, 4.549, 5.5], [-2.591, 9.149, 6.544], [-6.819, 9.149, 6.544], [1.637, 9.149, 6.544], [-0.477, 10.834, 6.545], [-4.705, 10.834, 6.545], [-0.477, 2.84, 6.545], [-2.584, 11.456, 6.384], [1.644, 3.463, 6.384], [-2.584, 3.463, 6.384], [-0.47, 8.526, 6.384], [-4.698, 8.526, 6.384], [-0.47, 0.533, 6.384], [-1.497, 13.18, 7.592], [2.731, 5.187, 7.592], [-1.497, 5.187, 7.592], [-3.611, 14.796, 7.592], [0.617, 6.803, 7.592], [-3.611, 6.803, 7.592], [-5.718, 7.508, 7.57], [2.738, 7.508, 7.57], [-1.49, 7.508, 7.57], [-3.604, 12.476, 7.57], [0.624, 4.482, 7.57], [-3.604, 4.482, 7.57], [-0.416, 9.174, 8.627], [-4.645, 9.174, 8.627], [-0.416, 1.181, 8.627], [-2.53, 10.809, 8.627], [-6.759, 10.809, 8.627], [-2.53, 2.816, 8.627], [-0.416, 11.488, 8.627], [-4.645, 11.488, 8.627], [-0.416, 3.495, 8.627], [-2.53, 8.496, 8.627], [-6.759, 8.496, 8.627], [1.698, 8.496, 8.627], [-3.562, 13.171, 9.705], [0.67, 5.183, 9.714], [-3.558, 5.178, 9.713], [-7.788, 7.492, 9.707], [0.67, 7.492, 9.71], [-3.556, 7.489, 9.711], [-5.671, 6.813, 9.713], [2.782, 6.816, 9.724], [-1.445, 6.815, 9.716], [-1.447, 12.49, 9.689], [-5.671, 12.497, 9.706], [-1.445, 4.502, 9.706], [-2.478, 9.183, 10.739], [-6.701, 9.182, 10.746], [1.751, 9.18, 10.758], [-0.365, 10.802, 10.74], [-4.589, 10.802, 10.734], [-0.36, 2.812, 10.748], [-2.485, 11.49, 10.744], [1.75, 3.503, 10.755], [-2.482, 3.502, 10.761], [-0.368, 8.492, 10.759], [-4.591, 8.493, 10.764], [-0.367, 0.497, 10.769], [-1.402, 13.147, 11.743], [-5.623, 13.163, 11.811], [-1.386, 5.162, 11.8], [-3.498, 14.817, 11.8], [0.72, 6.842, 11.816], [-3.511, 6.83, 11.822], [-5.623, 7.503, 11.874], [2.832, 7.506, 11.908], [-1.392, 7.494, 11.894], [-3.504, 12.494, 11.867], [0.715, 4.495, 11.863], [-3.513, 4.503, 11.881], [-0.322, 9.209, 12.842], [-4.536, 9.196, 12.856], [-0.298, 1.234, 12.838], [-2.425, 10.801, 12.84], [-6.63, 10.791, 12.82], [-2.443, 2.801, 12.851], [-0.336, 11.464, 12.799], [-4.543, 11.445, 12.778], [-0.334, 3.434, 12.812], [-2.434, 8.557, 12.793], [-6.67, 8.549, 12.821], [1.796, 8.564, 12.85], [-6.578, 9.246, 15.374], [-7.516, 12.967, 14.456], [-10.836, 13.411, 14.537], [-4.808, 14.821, 14.46], [-7.859, 16.006, 15.284], [-2.698, 8.657, 15.256], [-5.449, 18.374, 15.508], [-8.956, 19.204, 15.302], [-4.247, 11.538, 15.226], [-1.354, 14.432, 14.297], [-4.102, 6.989, 18.33], [-4.888, 10.214, 18.422], [-8.27, 11.089, 18.4], [-2.402, 12.646, 18.324], [-5.803, 13.43, 18.374], [-9.214, 14.201, 17.96], [-3.255, 15.81, 18.364], [-6.623, 16.604, 18.313], [-1.532, 9.403, 18.465], [-7.454, 19.825, 18.47], [-2.436, 5.729, 21.328], [-3.282, 8.927, 21.328], [-6.664, 9.726, 21.328], [-0.745, 11.325, 21.328], [-4.127, 12.124, 21.328], [-7.51, 12.923, 21.328], [-1.59, 14.522, 21.328], [-4.973, 15.321, 21.328], [-8.356, 16.121, 21.328], [-5.819, 18.519, 21.328], [-5.255, 8.394, 24.189], [-6.101, 11.591, 24.189], [-9.483, 12.39, 24.189], [-3.564, 13.989, 24.189], [-6.946, 14.788, 24.189], [-1.872, 7.594, 24.189], [-4.409, 17.186, 24.189], [-7.792, 17.986, 24.189], [-2.718, 10.792, 24.189], [-0.181, 13.19, 24.189]]}, "structure_relaxed_by_DFT": {"cell_angstrom": [[4.228, 7.993, 0.0], [-8.457, 7.993, 0.0], [0.0, 0.0, 29.689]], "elements": ["V", "V", "V", "V", "V", "V", "B", "B", "B", "B", "B", "B", "V", "V", "V", "V", "V", "V", "B", "B", "B", "B", "B", "B", "V", "V", "V", "V", "V", "V", "B", "B", "B", "B", "B", "B", "V", "V", "V", "V", "V", "V", "B", "B", "B", "B", "B", "B", "V", "V", "V", "B", "B", "B", "V", "V", "V", "B", "B", "B", "V", "V", "V", "V", "V", "V", "B", "B", "B", "B", "B", "B", "V", "V", "V", "V", "V", "V", "B", "B", "B", "B", "B", "B", "V", "V", "V", "V", "V", "V", "B", "B", "B", "B", "B", "B", "Pb", "Pb", "Pb", "Pb", "Pb", "Pb", "Pb", "Pb", "Pb", "Pb", "Pb", "Pb", "Pb", "Pb", "Pb", "Pb", "Pb", "Pb", "Pb", "Pb", "Pb", "Pb", "Pb", "Pb", "Pb", "Pb", "Pb", "Pb", "Pb", "Pb", "Pb", "Pb", "Pb", "Pb", "Pb", "Pb", "Pb", "Pb", "Pb", "Pb"], "positions_angstrom": [[-3.676, 13.201, 5.536], [0.553, 5.207, 5.536], [-3.676, 5.207, 5.536], [-5.79, 6.782, 5.536], [2.667, 6.782, 5.536], [-1.561, 6.782, 5.536], [-7.862, 7.44, 5.5], [0.595, 7.44, 5.5], [-3.634, 7.44, 5.5], [-1.52, 12.542, 5.5], [-5.748, 12.542, 5.5], [-1.52, 4.549, 5.5], [-2.591, 9.149, 6.544], [-6.819, 9.149, 6.544], [1.637, 9.149, 6.544], [-0.477, 10.834, 6.545], [-4.705, 10.834, 6.545], [-0.477, 2.84, 6.545], [-2.584, 11.456, 6.384], [1.644, 3.463, 6.384], [-2.584, 3.463, 6.384], [-0.47, 8.526, 6.384], [-4.698, 8.526, 6.384], [-0.47, 0.533, 6.384], [-1.497, 13.18, 7.592], [2.731, 5.187, 7.592], [-1.497, 5.187, 7.592], [-3.611, 14.796, 7.592], [0.617, 6.803, 7.592], [-3.611, 6.803, 7.592], [-5.718, 7.508, 7.57], [2.738, 7.508, 7.57], [-1.49, 7.508, 7.57], [-3.604, 12.476, 7.57], [0.624, 4.482, 7.57], [-3.604, 4.482, 7.57], [-0.416, 9.174, 8.627], [-4.645, 9.174, 8.627], [-0.416, 1.181, 8.627], [-2.53, 10.809, 8.627], [-6.759, 10.809, 8.627], [-2.53, 2.816, 8.627], [-0.416, 11.488, 8.627], [-4.645, 11.488, 8.627], [-0.416, 3.495, 8.627], [-2.53, 8.496, 8.627], [-6.759, 8.496, 8.627], [1.698, 8.496, 8.627], [-3.565, 13.167, 9.7], [0.667, 5.181, 9.706], [-3.561, 5.178, 9.706], [-7.789, 7.495, 9.711], [0.669, 7.497, 9.707], [-3.558, 7.494, 9.711], [-5.673, 6.817, 9.711], [2.78, 6.819, 9.719], [-1.447, 6.819, 9.712], [-1.449, 12.486, 9.685], [-5.674, 12.491, 9.706], [-1.446, 4.498, 9.706], [-2.482, 9.194, 10.72], [-6.704, 9.193, 10.727], [1.749, 9.191, 10.73], [-0.364, 10.797, 10.717], [-4.592, 10.796, 10.722], [-0.363, 2.806, 10.737], [-2.486, 11.493, 10.74], [1.748, 3.503, 10.756], [-2.484, 3.507, 10.76], [-0.373, 8.492, 10.748], [-4.593, 8.499, 10.757], [-0.37, 0.494, 10.764], [-1.405, 13.146, 11.735], [-5.62, 13.16, 11.797], [-1.392, 5.168, 11.79], [-3.5, 14.817, 11.802], [0.711, 6.852, 11.802], [-3.511, 6.837, 11.812], [-5.624, 7.502, 11.88], [2.827, 7.488, 11.92], [-1.394, 7.489, 11.905], [-3.504, 12.51, 11.88], [0.713, 4.512, 11.865], [-3.517, 4.518, 11.881], [-0.333, 9.218, 12.812], [-4.539, 9.2, 12.85], [-0.312, 1.232, 12.83], [-2.429, 10.817, 12.828], [-6.643, 10.798, 12.831], [-2.447, 2.807, 12.857], [-0.344, 11.466, 12.769], [-4.543, 11.443, 12.77], [-0.335, 3.438, 12.807], [-2.44, 8.572, 12.772], [-6.673, 8.566, 12.797], [1.784, 8.574, 12.811], [-6.455, 9.27, 15.348], [-7.442, 13.108, 14.354], [-10.804, 13.45, 14.47], [-4.658, 14.872, 14.498], [-7.74, 16.175, 15.184], [-2.69, 8.709, 15.207], [-5.232, 18.5, 15.384], [-8.94, 19.249, 15.227], [-4.2, 11.624, 15.183], [-1.328, 14.421, 14.271], [-4.032, 6.942, 18.365], [-4.849, 10.173, 18.326], [-8.262, 11.028, 18.356], [-2.369, 12.54, 18.364], [-5.846, 13.356, 18.26], [-9.315, 13.995, 17.414], [-3.251, 15.705, 18.188], [-6.578, 16.525, 18.19], [-1.467, 9.222, 18.384], [-7.424, 19.732, 18.316], [-2.458, 5.716, 21.143], [-3.303, 8.913, 21.143], [-6.686, 9.712, 21.143], [-0.766, 11.311, 21.143], [-4.149, 12.11, 21.143], [-7.532, 12.91, 21.143], [-1.612, 14.508, 21.143], [-4.995, 15.308, 21.143], [-8.377, 16.107, 21.143], [-5.84, 18.505, 21.143], [-5.277, 8.38, 24.003], [-6.122, 11.577, 24.003], [-9.505, 12.377, 24.003], [-3.585, 13.975, 24.003], [-6.968, 14.775, 24.003], [-1.894, 7.581, 24.003], [-4.431, 17.173, 24.003], [-7.814, 17.972, 24.003], [-2.74, 10.778, 24.003], [-0.203, 13.176, 24.003]]}, "work_of_adhesion_is_capped": "The calculated work to part is larger than the metal's own work of cohesion, so the work of adhesion is the latter. The work to part is the interface's, and a margin of under about 0.1 J/m² doesn't settle which would break first.", "notes_on_the_results": {"warnings": ["Relaxed from where they part, the two sides would give 1.88 J/m². The work to part is less, since a side lies lower when it's relaxed as it was first made.", "In every placing that PET-MAD tried, some atom left its layer, so this interface is not abrupt."]}, "run_times": ["search of a film's placings with PET-MAD (136 atoms): 105 s on 16 vCPUs (AMD EPYC).", "r²SCAN+rVV10 relaxation of a slab, 5 runs (40 to 136 atoms): 94 to 753 s each on 16 vCPUs (Intel Xeon)."]}